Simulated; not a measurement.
{"formula": "RbPuIrO6", "space_group": "C2/m", "property": "plasma frequency and Fermi velocity", "method": {"name": "r²SCAN+U (U = 1 eV on Pu)", "program": "The DFT code and BoltzTraP2 26.3.1", "known_error": "In our tests on 28 metals, its plasma frequencies missed the measured ones by 13% in the median and were mostly too high, most of all in the magnets Fe and FeSn, at 1.7 and 2.6 times the measured."}, "notes": ["BoltzTraP2 interpolated the bands from 11502 irreducible k-points. The sums over the Fermi surface are at 300 K, without spin–orbit coupling. The plasma frequency is Drude's, unscreened. All electrons are taken to have one mean free path λ, which isn't calculated. Correlations that make electrons heavier are left out.", "In reality an actinide's 5f bands are much changed by spin–orbit coupling and by correlation, which are left out, so these figures are only a rough guide wherever those bands reach the Fermi level.", "These figures depend on the U, and this method can leave a real Mott insulator metallic.", "These are the figures of the magnetic order that is given, and can change much with that order.", "The remaining notes are on the crystal's structure and ground state.", "An order of f orbitals can distort a crystal far more here than it really does.", "The magnetic orders were compared without spin–orbit coupling, which is strong on Ir, and can change which is lowest.", "r²SCAN+U can choose the wrong magnetic order, or give one to a crystal that really has none."], "caution": "The crystal's structure or ground state is in some doubt; see the notes after the results.", "values": {"plasma_frequency_eV": 1.86, "rms_fermi_velocity_1e5_m_per_s": 4.3, "resistivity_times_mean_free_path_1e-16_ohm_m2": 62.4, "lowest_plasma_frequency_eV": 0.92, "highest_plasma_frequency_eV": 2.77, "resistivity_times_mean_free_path_along_best_axis_1e-16_ohm_m2": 28.0, "resistivity_times_mean_free_path_along_worst_axis_1e-16_ohm_m2": 264, "spin_polarisation_of_current_percent": 26}, "structure": {"cell": {"a": 13.005, "b": 7.286, "c": 7.779, "beta": 125.46}, "sites": [["Rb", "4i", 0.4095, 0, 0.6694], ["Pu", "2a", 0, 0, 0], ["Pu", "2c", 0, 0, 0.5], ["Ir", "4e", 0.25, 0.25, 0], ["O", "4i", 0.079, 0, 0.356], ["O", "4i", 0.3006, 0, 0.0353], ["O", "8j", 0.1231, 0.2047, 0.0555], ["O", "8j", 0.1268, 0.2173, 0.7084]], "relaxed_in": "r²SCAN+U (U = 1 eV on Pu)", "starting_structure": "a calculated one from the Alexandria database"}, "ground_state": {"method": "r²SCAN+U", "program": "dft", "energy_above_hull_meV_per_atom": 78, "magnetic_order": "ferrimagnetic"}, "notes_on_the_results": {"notes": ["The plasma frequency is 2.77 eV along b, 1.38 at 19° from [101] and 0.92 at 14° from [10−1], with a root mean square of 1.86.", "The resistivity times λ is 28.0 × 10⁻¹⁶ Ω m² along b, 117 at 20° from [101] and 264 at 14° from [10−1], with a harmonic mean of 62.4.", "The mean plasma frequency is 1.48 eV for the majority spin and 1.13 eV for the minority spin, which add in squares. In these sums the two spins have 0.07 and 0.05 states per eV and atom, with root-mean-square velocities of 4.43 and 4.11 × 10⁵ m/s. With one relaxation time, the current's spin polarisation is 26%, in favour of the majority spin.", "The remaining notes are on the crystal's structure and ground state.", "The crystal's relaxation began in space group Imma with 18 atoms in the primitive cell, and didn't keep that symmetry.", "The ground state's moments on plutonium are the spins alone, without the orbital moments that spin–orbit coupling brings. The real moments on plutonium, and their order, may be quite different, or they may vanish.", "The crystal comes out as a metal with its U, which suits insulators: a U favours moments, and an order of charges or orbitals that would open a gap can be missed."]}, "run_times": {"this_property": ["r²SCAN+U single point with band energies, 40 runs (18 atoms, 336 k-points, spin-polarised): from 2.0 min (bands at 531 k-points) to 11 min (bands at 486 k-points) on 16 vCPUs, summing to 4.0 h.", "BoltzTraP2, band interpolation and Boltzmann transport, 4 runs (18 atoms, 10 bands): from 4 s (198 irreducible k-points) to 10 s (1,459 irreducible k-points) on 4 vCPUs (Intel Xeon), summing to 24 s.", "BoltzTraP2, band interpolation and Boltzmann transport, 2 runs (18 atoms, 10 bands): 40 s (4,076 irreducible k-points) and 6.3 min (11,502 irreducible k-points) on 32 vCPUs.", "Together these used 67 vCPU-hours."]}}